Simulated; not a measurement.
{"formula": "UCl3F", "space_group": "C2/m", "property": "electric field gradients and quadrupole couplings", "method": {"name": "r²SCAN+rVV10", "program": "dft", "known_error": "In our tests on 74 crystals, none a known magnet or with a U, 83 quadrupole couplings lay typically 10% from the measured ones, but small ones can be far off, and in four salts with nearly degenerate d orbitals Fe's Mössbauer splittings were mostly 1.6 to 3 times too large."}, "notes": ["The gradients are for atoms at rest. Vzz is the tensor's principal value of largest size. A coupling is the size of eQVzz/h, for the isotope's tabulated quadrupole moment Q (Stone, IAEA, INDC(NDS)-0833, 2021). A site's number counts its element's sites in the structure's order.", "Spin–orbit coupling is left out, which can move the gradients at and beside U. In our tests it moved some heavy elements' by next to nothing, and Bi's in Bi₂Se₃ by over half.", "The gradients are those of the magnetic state, whose order, uneven filling of the orbitals or slight distortion can give a site a gradient or an asymmetry that the structure's symmetry forbids. Where it makes a site's atoms differ, the largest is given. An NQR line leaves out the hyperfine field of that order, which would split it.", "The remaining notes are on the crystal's structure and ground state.", "A partly filled 5f shell has several states in r²SCAN, and a calculation can end in one that is up to 0.1 eV per atom above the lowest, with another gap and another ranking of the magnetic orders. In our tests against measurement, r²SCAN bound uranium's fluorides and chlorides too strongly, by 0.06 to 0.24 eV per atom, and most at its highest valences.", "The ground state's moments on uranium are the spins alone, without the orbital moments that spin–orbit coupling brings. The real moments on uranium, and their order, may be quite different, or they may vanish.", "r²SCAN puts the filled 5f levels of uranium too high and the empty ones too low, so the real gap may be much wider than r²SCAN's, as it was by 1.5 to 2 eV in our tests of three dioxides.", "With spin–orbit coupling a gap in r²SCAN+rVV10 is usually too narrow, so it needn't be nearer the real one than the gap without.", "r²SCAN+rVV10 can choose the wrong magnetic order, or give one to a crystal that really has none."], "caution": "The crystal's structure or ground state is in some doubt; see the notes after the results.", "structure": {"cell": {"a": 10.646, "b": 8.345, "c": 7.591, "beta": 136.2}, "sites": [["U", "4i", 0.1282, 0, 0.3625], ["Cl", "4i", 0.2039, 0, 0.7777], ["Cl", "8j", 0.047, 0.3101, 0.3116], ["F", "4i", 0.1551, 0, 0.1063]], "relaxed_in": "r²SCAN+rVV10", "starting_structure": "a calculated one from the Alexandria database"}, "values": {"sites": {"U": {"Vzz_1e21_V_per_m2": null}, "Cl1": {"Vzz_1e21_V_per_m2": 4.97, "asymmetry": 0.71, "Vzz_axis": "at 35° to its shortest bond (to U)", "isotope": "35Cl", "quadrupole_coupling_size_MHz": 9.82, "highest_NQR_line_MHz": 5.3}, "Cl2": {"Vzz_1e21_V_per_m2": 5.34, "asymmetry": 0.47, "Vzz_axis": "at 34° to its shortest bond (to U)", "isotope": "35Cl", "quadrupole_coupling_size_MHz": 10.6, "highest_NQR_line_MHz": 5.47}, "F": {"Vzz_1e21_V_per_m2": 3.86, "asymmetry": 0.36}}}, "ground_state": {"method": "r²SCAN+rVV10", "program": "dft", "energy_above_hull_meV_per_atom": 23, "magnetic_order": "ferromagnetic", "kind_of_order_is_decided_in_this_method": false}, "notes_on_the_results": {"notes": ["In 10²¹ V/m², Vzz comes out as −16.1 (asymmetry 0.23) at U. That isn't given as a value, since the f shell may be partly filled, and this calculation can't be relied on for which of its orbitals are filled.", "By Löwdin's projections, Cl1's p orbital along the axis of Vzz holds 1.69 electrons, and the two across it 1.79 each on average; Cl2's p orbital along the axis of Vzz holds 1.70 electrons, and the two across it 1.81 each on average. These counts move charge from anions to cations, so they compare only between sites with like neighbours, and to about 0.03 electron. In our tests an imbalance of under 0.2 electron followed the gradient poorly.", "The remaining notes are on the crystal's structure and ground state.", "The crystal's relaxation moved far from the starting structure.", "The crystal's strongest bonds, judged by their lengths, formed layers before its relaxation, and now form a three-dimensional network.", "The magnetic order is undecided, since the lowest states are too close to rank with confidence.", "The gap depends on the order: in r²SCAN+rVV10 and on the same k-points, another state, with opposed spins and no net moment, has a gap that is 0.09 eV wider."]}, "run_times": {"this_property": ["r²SCAN+rVV10 single point with electric field gradients (10 atoms, 192 k-points, spin-polarised): 66 s on 16 vCPUs (Intel Xeon).", "r²SCAN+rVV10 single point (10 atoms, 192 k-points, spin-polarised): 57 s on 16 vCPUs (Intel Xeon).", "Together these used 33 vCPU-minutes."]}}